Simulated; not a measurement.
{"material": "amorphous SiO₂/largely crystalline HfO₂ with an oxide layer of 75% Sn and 25% Lu", "family": "dipole layers between amorphous silica and largely crystalline hafnia", "design": {"dopant": "Lu", "codopant": "Sn", "share": 75}, "added_cations_1e14_per_cm2": {"Lu": 1.81, "Sn": 5.44}, "method": "Learned potentials made this structure. NEP89 quenched the two films, and PET-MAD relaxed them, and then, with every mass set to 25 u, melted the middle of the stack at 5000 K, held it at 3200 K for 4.5 ps, cooled it to 1400 K in 9 ps and then to 100 K, and relaxed it. r²SCAN at 500 eV (PAW, Γ point, dipole correction) then relaxed it for up to 12 steps, towards 0.12 eV/Å. Atoms tagged 0 stayed where the potentials put them, and those tagged 2 moved as one body. The undoped stacks' and crystalline oxides' values were calculated beforehand in the DFT code, with the same PAW files. A threshold shift is the vacuum step of a blank, which is the same stack with a layer of HfO₂, less this stack's.", "check_against_measurements": "This method missed its check: for six elements, differences between mean shifts were 0.32 V off, where 0.25 was allowed and predicting no change gives 0.44. That supports a large change's direction, and not its size. The other quantities are unchecked. No measured shift was compared for Lu. No measured shift was compared for Sn.", "limits": "There is no silicon channel, gate metal or fixed charge, and the layer was put at the interface by hand. The potentials have no explicit long-range electrostatics. PET-MAD's energies favour large dipoles more than r²SCAN's do, so it probably exaggerates differences between layers. The slab's free faces can set its gap. The melt's height is fixed by an assumed volume for each oxide, which the added thickness mostly repeats.", "note": "This is one small glass. Its step scatters from glass to glass by 0.6 to 1.2 V, depending on the layer, so only the mean of many is a prediction. A state's shares are as the DFT code divides it among the atoms, and another division would give other shares.", "zero_of_the_shifts": "The blank only adds HfO₂ to HfO₂, which should shift nothing, yet its vacuum step lies 0.26 ± 0.05 V from that of the stack with no layer, for an unknown cause. So the zero of these shifts is unsure by about that much, and those from the blank were mostly more negative than the measured ones. This layer's mean shift is negative from the blank and positive from the stack with no layer, so the calculation doesn't show which way it moves a threshold.", "threshold_shift_of_all_cells_V": {"mean": -0.09, "standard_error": 0.071, "cells": 122, "mean_from_the_stack_with_no_layer": 0.162}, "r2SCAN": {"vacuum_step_hafnia_less_silica_eV": -0.957, "slab_gap_eV": 2.952, "highest_filled_state_shares": {"O": 0.81, "Si": 0.0, "Hf": 0.0, "Sn": 0.02, "Lu": 0.17}, "lowest_empty_state_shares": {"O": 0.59, "Si": 0.02, "Hf": 0.05, "Sn": 0.33, "Lu": 0.01}, "threshold_shift_V": -0.733, "largest_force_left_eV_per_angstrom": 0.446, "dopants": {"Lu": {"effective_coordination_number": 5.68, "oxygen_bond_angstrom": 2.211, "share_of_its_oxygens_on_Si": 0.08, "share_of_its_oxygens_on_Hf": 0.69}, "Sn": {"effective_coordination_number": 4.78, "oxygen_bond_angstrom": 2.009, "share_of_its_oxygens_on_Si": 0.22, "share_of_its_oxygens_on_Hf": 0.57}}, "Si_O_Si_bridges": 44, "oxygens_on_one_Si": 7, "O_O_bonds": 0}, "structure_from_the_learned_potentials": {"cell_angstrom": [10.5, 10.5, 29.0], "elements": "O O O O O O O O O Si O O Si Si O Si Si Si O O O O O O O Si O O O O O Si O O O O O O O O O O Si Si Si O Si O O O Si O O O Si Si O O Si Si Si O Si O Si Si O O Si O Si Si O Hf O O O O O O O Hf Hf O O O Hf Hf O Hf O O O Hf Hf O Hf O O O Hf O O O O O O Hf O O O O Hf O O Hf O Hf Hf O O O O Hf O Hf O O O O O Hf O Hf Hf O Hf Hf O Hf O Hf O O Sn O O Sn Sn O Sn Sn O O O O Lu Sn Lu O O O O O O O O", "tags": "10010001001010111010110111011000110111100011001000000010111011111011000022212112122111212112221111111212121121222111112212211211122222122122212211111111111111111111111", "positions_angstrom": [[2.523, 2.452, 10.14], [7.977, 2.748, 6.834], [0.426, 9.484, 7.416], [1.212, 0.209, 10.163], [2.584, 2.646, 5.706], [4.185, 0.449, 6.167], [9.515, 9.741, 5.229], [1.701, 5.764, 9.882], [2.039, 4.202, 7.733], [7.746, 1.691, 8.029], [9.155, 0.561, 11.318], [6.371, 1.012, 7.572], [2.494, 0.985, 9.463], [0.568, 9.525, 5.79], [7.816, 9.351, 16.956], [5.259, 4.835, 9.583], [1.953, 5.769, 11.502], [9.56, 9.828, 8.204], [6.621, 1.804, 12.233], [1.297, 8.131, 5.292], [8.366, 6.145, 10.152], [3.966, 0.295, 9.782], [8.597, 4.931, 5.592], [7.916, 8.85, 12.108], [7.443, 2.188, 9.574], [2.205, 2.672, 11.735], [0.085, 3.268, 6.204], [7.283, 3.305, 14.41], [5.804, 5.964, 10.826], [8.351, 9.051, 7.448], [9.152, 0.88, 8.034], [5.559, 10.349, 6.825], [3.346, 1.892, 12.559], [0.865, 6.488, 12.357], [2.138, 6.81, 7.468], [0.612, 9.871, 12.644], [9.252, 9.23, 9.697], [7.561, 4.024, 11.456], [2.222, 4.248, 12.004], [9.245, 4.48, 8.176], [2.243, 1.184, 7.859], [7.773, 6.522, 7.543], [7.477, 5.599, 11.38], [4.771, 7.235, 11.46], [9.147, 3.828, 6.668], [1.614, 5.299, 5.409], [6.87, 1.808, 13.904], [8.038, 7.598, 5.207], [1.598, 0.23, 5.457], [6.657, 4.666, 8.803], [1.607, 3.85, 6.214], [4.051, 5.562, 8.726], [10.165, 6.702, 6.572], [6.602, 9.758, 5.686], [6.697, 2.748, 10.911], [1.216, 6.734, 6.133], [0.75, 1.988, 12.022], [5.556, 7.791, 12.722], [5.172, 9.705, 9.625], [2.69, 1.112, 6.289], [7.142, 7.857, 13.133], [3.422, 6.487, 11.727], [8.211, 9.81, 10.836], [4.664, 8.343, 10.332], [0.296, 0.501, 11.55], [8.066, 5.465, 8.724], [5.228, 3.434, 10.424], [6.687, 10.078, 10.188], [8.619, 6.443, 6.171], [5.19, 9.317, 8.057], [2.451, 5.576, 8.481], [8.099, 9.102, 5.836], [5.518, 4.104, 21.976], [4.048, 7.604, 23.363], [2.752, 2.357, 23.738], [4.196, 5.802, 19.842], [5.194, 9.354, 23.789], [6.872, 5.887, 20.131], [8.043, 0.807, 14.449], [8.047, 4.106, 21.786], [7.183, 1.074, 17.932], [6.634, 5.854, 22.267], [1.383, 2.357, 22.263], [1.622, 2.41, 20.153], [9.436, 5.952, 19.853], [9.933, 7.587, 17.881], [1.385, 9.356, 22.261], [0.464, 5.833, 18.295], [10.446, 2.354, 23.79], [3.143, 0.654, 19.627], [6.983, 4.098, 18.202], [2.753, 9.359, 23.736], [2.751, 5.86, 23.737], [4.048, 0.604, 23.366], [8.371, 4.18, 19.678], [1.697, 0.669, 18.212], [3.086, 4.076, 19.746], [4.526, 0.881, 18.067], [4.29, 5.979, 16.283], [4.229, 2.43, 20.025], [8.5, 7.587, 16.136], [2.798, 7.606, 21.779], [4.459, 4.02, 17.975], [5.192, 5.853, 23.789], [8.96, 5.638, 15.854], [8.002, 5.857, 23.743], [6.899, 2.29, 20.184], [5.719, 2.417, 18.555], [0.268, 4.107, 21.977], [6.986, 9.368, 19.98], [0.269, 7.606, 21.976], [10.446, 9.356, 23.789], [9.298, 7.606, 23.369], [9.71, 0.581, 18.242], [10.472, 4.12, 14.012], [5.689, 5.815, 18.4], [2.127, 7.737, 14.785], [0.504, 9.429, 18.366], [4.046, 4.103, 23.367], [8.048, 0.606, 21.784], [1.677, 9.294, 20.09], [8.004, 2.358, 23.744], [8.049, 7.605, 21.785], [0.344, 2.326, 18.479], [1.662, 5.88, 19.938], [6.635, 2.356, 22.269], [7.293, 7.042, 17.872], [10.458, 9.928, 16.209], [7.706, 6.352, 12.74], [2.797, 0.606, 21.78], [5.52, 0.606, 21.977], [9.3, 0.604, 23.367], [0.269, 0.606, 21.973], [1.383, 5.857, 22.263], [3.232, 7.744, 19.671], [5.194, 2.355, 23.793], [6.636, 9.355, 22.266], [8.268, 0.549, 19.701], [5.522, 7.605, 21.976], [9.298, 4.105, 23.37], [8.003, 9.358, 23.742], [8.314, 7.616, 19.598], [2.795, 4.106, 21.782], [10.445, 5.856, 23.791], [3.469, 7.838, 16.259], [9.608, 2.325, 16.445], [2.896, 3.008, 15.281], [9.033, 3.766, 15.196], [3.014, 4.458, 16.493], [4.717, 7.612, 18.224], [8.686, 0.528, 16.355], [3.568, 1.396, 14.437], [9.516, 9.268, 19.818], [7.207, 8.011, 14.687], [4.214, 9.472, 19.82], [2.422, 10.486, 14.983], [0.505, 6.104, 14.395], [0.882, 9.327, 14.516], [5.738, 9.561, 17.913], [2.119, 7.978, 17.885], [5.495, 1.363, 14.629], [1.894, 3.83, 18.097], [9.402, 2.37, 19.917], [9.915, 7.904, 14.678], [4.741, 9.244, 16.096], [1.388, 5.652, 16.408], [9.885, 4.167, 18.235]]}, "structure_after_r2SCAN": {"cell_angstrom": [10.5, 10.5, 29.0], "elements": "O O O O O O O O O Si O O Si Si O Si Si Si O O O O O O O Si O O O O O Si O O O O O O O O O O Si Si Si O Si O O O Si O O O Si Si O O Si Si Si O Si O Si Si O O Si O Si Si O Hf O O O O O O O Hf Hf O O O Hf Hf O Hf O O O Hf Hf O Hf O O O Hf O O O O O O Hf O O O O Hf O O Hf O Hf Hf O O O O Hf O Hf O O O O O Hf O Hf Hf O Hf Hf O Hf O Hf O O Sn O O Sn Sn O Sn Sn O O O O Lu Sn Lu O O O O O O O O", "tags": "10010001001010111010110111011000110111100011001000000010111011111011000022212112122111212112221111111212121121222111112212211211122222122122212211111111111111111111111", "positions_angstrom": [[2.558, 2.432, 10.244], [7.977, 2.748, 6.834], [0.426, 9.484, 7.416], [1.053, 0.334, 10.038], [2.584, 2.646, 5.706], [4.185, 0.449, 6.167], [9.515, 9.741, 5.229], [1.691, 5.695, 9.871], [2.039, 4.202, 7.733], [7.746, 1.691, 8.029], [8.996, 0.682, 11.201], [6.371, 1.012, 7.572], [2.441, 1.022, 9.471], [0.568, 9.525, 5.79], [7.344, 9.891, 16.741], [5.258, 4.871, 9.564], [1.939, 5.73, 11.486], [9.56, 9.828, 8.204], [6.428, 1.953, 12.204], [1.297, 8.131, 5.292], [8.363, 6.173, 10.144], [3.869, 0.255, 9.782], [8.597, 4.931, 5.592], [7.852, 8.929, 12.072], [7.403, 2.217, 9.555], [2.135, 2.653, 11.828], [0.085, 3.268, 6.204], [6.961, 3.674, 14.339], [5.804, 6.014, 10.782], [8.351, 9.051, 7.448], [9.152, 0.88, 8.034], [5.559, 10.349, 6.825], [3.096, 1.786, 12.771], [0.874, 6.591, 12.226], [2.138, 6.81, 7.468], [0.481, 10.009, 12.456], [9.192, 9.25, 9.695], [7.526, 4.083, 11.426], [2.164, 4.243, 12.074], [9.245, 4.48, 8.176], [2.243, 1.184, 7.859], [7.773, 6.522, 7.543], [7.46, 5.659, 11.377], [4.711, 7.234, 11.393], [9.147, 3.828, 6.668], [1.614, 5.299, 5.409], [6.625, 2.135, 13.848], [8.038, 7.598, 5.207], [1.598, 0.23, 5.457], [6.657, 4.666, 8.803], [1.607, 3.85, 6.214], [4.051, 5.562, 8.726], [10.165, 6.702, 6.572], [6.602, 9.758, 5.686], [6.641, 2.82, 10.865], [1.216, 6.734, 6.133], [0.584, 2.128, 11.904], [5.454, 7.892, 12.622], [5.083, 9.695, 9.616], [2.69, 1.112, 6.289], [7.021, 7.974, 13.076], [3.43, 6.399, 11.689], [8.12, 9.865, 10.786], [4.554, 8.3, 10.238], [0.138, 0.66, 11.404], [8.066, 5.465, 8.724], [5.176, 3.481, 10.383], [6.583, 10.093, 10.179], [8.619, 6.443, 6.171], [5.19, 9.317, 8.057], [2.451, 5.576, 8.481], [8.099, 9.102, 5.836], [5.177, 4.676, 21.742], [3.708, 8.176, 23.129], [2.412, 2.929, 23.504], [3.872, 6.443, 19.558], [4.854, 9.926, 23.555], [6.527, 6.456, 19.894], [7.891, 1.204, 14.295], [7.707, 4.677, 21.552], [6.85, 1.646, 17.725], [6.294, 6.426, 22.033], [1.043, 2.929, 22.03], [1.312, 2.974, 19.926], [9.105, 6.47, 19.645], [9.624, 8.12, 17.797], [1.044, 9.928, 22.027], [0.128, 6.343, 18.03], [10.105, 2.926, 23.556], [2.81, 1.268, 19.403], [6.685, 4.669, 17.944], [2.413, 9.93, 23.502], [2.411, 6.432, 23.503], [3.707, 1.176, 23.132], [8.051, 4.715, 19.457], [1.354, 1.182, 18.023], [2.754, 4.674, 19.505], [4.163, 1.516, 17.797], [3.996, 6.49, 16.034], [3.912, 3.019, 19.799], [8.354, 8.237, 16.002], [2.457, 8.178, 21.545], [4.159, 4.626, 17.795], [4.852, 6.425, 23.555], [8.83, 6.2, 15.871], [7.662, 6.429, 23.509], [6.573, 2.883, 19.952], [5.396, 3.02, 18.33], [-0.073, 4.678, 21.743], [6.62, 9.944, 19.732], [-0.072, 8.178, 21.742], [10.106, 9.928, 23.555], [8.958, 8.177, 23.135], [9.386, 1.086, 18.027], [10.031, 4.59, 13.856], [5.396, 6.406, 18.125], [1.854, 8.271, 14.586], [0.163, 9.944, 18.22], [3.706, 4.675, 23.133], [7.708, 1.177, 21.55], [1.354, 9.819, 19.89], [7.664, 2.929, 23.51], [7.709, 8.176, 21.551], [0.018, 2.85, 18.255], [1.326, 6.392, 19.676], [6.295, 2.928, 22.035], [7.021, 7.568, 17.656], [9.834, 10.082, 16.061], [7.601, 6.453, 12.736], [2.457, 1.178, 21.546], [5.179, 1.178, 21.743], [8.96, 1.176, 23.133], [-0.071, 1.177, 21.739], [1.042, 6.429, 22.029], [2.908, 8.328, 19.44], [4.854, 2.926, 23.559], [6.295, 9.927, 22.032], [7.929, 1.091, 19.493], [5.181, 8.176, 21.742], [8.957, 4.677, 23.136], [7.663, 9.93, 23.508], [7.985, 8.138, 19.397], [2.455, 4.678, 21.548], [10.104, 6.428, 23.557], [3.127, 8.323, 16.084], [9.283, 2.838, 16.299], [3.043, 3.311, 15.212], [8.651, 4.341, 15.134], [2.782, 4.884, 16.234], [4.384, 8.233, 17.843], [8.328, 1.049, 16.217], [3.385, 1.414, 14.724], [9.166, 9.829, 19.65], [6.934, 8.234, 14.617], [3.882, 10.061, 19.524], [1.6, 11.208, 15.093], [0.264, 6.519, 14.195], [0.512, 9.766, 14.382], [5.359, 10.206, 17.67], [1.774, 8.502, 17.681], [5.336, 1.631, 14.661], [1.612, 4.294, 17.838], [9.077, 2.893, 19.692], [9.614, 8.281, 14.346], [4.065, 10.051, 15.811], [1.189, 6.136, 16.184], [9.584, 4.679, 18.046]]}, "run_times": ["melt and quench of 2 cells with the learned potential PET-MAD, 64 runs (167 atoms): 2,305 to 6,877 s each on 4 vCPUs (AMD EPYC, Intel Xeon).", "r²SCAN relaxation, 128 runs (167 atoms): 154 to 1,148 s each on 16 vCPUs (AMD EPYC, Intel Xeon).", "HSE06 single point, 4 runs (167 atoms): 559 to 958 s each on 16 vCPUs (AMD EPYC, Intel Xeon)."]}